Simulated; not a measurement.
{"formula": "CeNi2Sn2", "space_group": "I4/mmm", "property": "altermagnetism and spin splitting", "method": {"name": "r²SCAN", "program": "dft", "known_error": "Its classing of a given order agreed with a second analysis for all 137 antiferromagnets in our tests, so it is as sure as the calculated order and structure."}, "notes": ["These values belong to the calculated collinear order, which may well not be the real one, and another order would have others.", "The values leave out spin–orbit coupling.", "The remaining notes are on the crystal's structure and ground state.", "A real form can lie above another if it is made at high pressure or temperature. DFT can also misrank two forms, as r²SCAN puts rutile above anatase, and hcp Co above bcc.", "r²SCAN leaves the 4f electron of trivalent Ce at the Fermi level, which can make an insulator a metal. A partly filled 4f shell has several states in r²SCAN, and a calculation can end in one that is up to 0.1 eV per atom above the lowest.", "r²SCAN can give a metal moments that are too large, or that the real one lacks, and can choose the wrong order."], "caution": "The crystal's structure or ground state is in some doubt; see the notes after the results.", "values": {"is_altermagnet": false, "largest_spin_moment_within_a_sphere_μB": 1.0}, "structure": {"cell": {"a": 4.441, "c": 10.359}, "sites": [["Ce", "2a", 0, 0, 0], ["Ni", "4d", 0, 0.5, 0.25], ["Sn", "4e", 0, 0, 0.3613]], "relaxed_in": "r²SCAN", "starting_structure": "a calculated one from the Materials Project"}, "ground_state": {"method": "r²SCAN", "program": "dft", "energy_above_hull_meV_per_atom": 64, "magnetic_order": "antiferromagnetic"}, "notes_on_the_results": {"notes": ["In the calculated order, spins are parallel out to 4.44 Å, and opposed in all of the Ce–Ce pairs at 6.06 Å and in none at 6.28 Å. The real crystal's pattern can be another.", "It isn't an altermagnet, since a translation takes one spin's atoms to the other's, which makes the two spins' bands the same at every k-point. None of the orders that were searched is one.", "The remaining notes are on the crystal's structure and ground state.", "The crystal lies 64 meV per atom above another structure of this formula, one from OQMD in space group P2_1/m."]}}